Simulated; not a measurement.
{"formula": "K5Pr4Si4O16F", "space_group": "I-4", "property": "dielectric response", "method": {"name": "r²SCAN perturbation theory, at 0 K", "program": "our DFT code", "known_error": "In our tests against measurements, in r²SCAN, electronic permittivities of main-group and closed-shell compounds were typically 4% too high (65 crystals), and static ones under 20 were 4% off (85, mostly measured at room temperature); in oxides with 4f in the core, three electronic ones were within 7% and four static ones under 30 were 1 to 22% off."}, "notes": ["The indices and the reflectance, at normal incidence, hold well below the gap and above the vibrations, and the polarisability is by Clausius and Mossotti's relation. A single permittivity is a mean over directions, and the single index and the reflectance follow from the mean electronic permittivity. The principal indices are listed lowest first, and the birefringence is their spread.", "Tensors have x along a and y in the plane of a and b, and a Born tensor is that of the atom at its site's listed position, with a row for each direction of the field. An element's sites are numbered in the structure's order.", "The listed frequencies are harmonic, at Γ and transverse, with each degenerate set given once. Stability away from Γ wasn't calculated.", "The static permittivity is for a cell that keeps its shape, so it leaves out any part from a piezoelectric strain.", "The remaining notes are on the crystal's structure and ground state.", "Pr is calculated as trivalent, with its 4f electrons held in the core, so their moment and levels are left out. Its PAW file is pslibrary's, regenerated with an added f projector that was set by agreement with VASP.", "Pr's filled 4f level can really lie above the anions' bands, and narrow the gap greatly.", "The gap in r²SCAN is usually too narrow, unless a real 4f level lies inside it."], "structure": {"cell": {"a": 12.409, "c": 5.521}, "sites": [["K", "2a", 0, 0, 0], ["K", "8g", 0.0924, 0.3975, 0.5003], ["Pr", "8g", 0.1177, 0.8156, 0.4827], ["Si", "8g", 0.1042, 0.2453, 0.991], ["O", "8g", 0.0357, 0.2057, 0.7539], ["O", "8g", 0.0507, 0.1973, 0.2389], ["O", "8g", 0.116, 0.3764, 0.0046], ["O", "8g", 0.1997, 0.7737, 0.0538], ["F", "2b", 0, 0, 0.5]], "relaxed_in": "r²SCAN", "starting_structure": "a calculated one from the Materials Project"}, "values": {"static_permittivity": 10.3, "electronic_permittivity": 3.08, "ionic_permittivity": 7.25, "refractive_index": 1.76, "principal_refractive_indices": [1.755, 1.755, 1.76], "birefringence": 0.005, "reflectance_below_the_gap": 0.075, "electronic_polarisability_Å3_per_formula_unit": 41.6, "static_permittivity_tensor": [[9.63, 0, 0], [0, 9.63, 0], [0, 0, 11.7]], "electronic_permittivity_tensor": [[3.08, 0, 0], [0, 3.08, 0], [0, 0, 3.1]], "born_charges_e": [{"site": "K1", "mean": 1.18, "tensor": [[1.17, 0.02, 0], [-0.02, 1.17, 0], [0, 0, 1.2]]}, {"site": "K2", "mean": 1.2, "tensor": [[1.26, 0.02, -0.02], [0.06, 1.22, 0.01], [-0.02, 0.02, 1.13]]}, {"site": "Pr", "mean": 3.86, "tensor": [[4.19, -0.07, -0.18], [-0.06, 3.65, 0], [-0.05, -0.03, 3.73]]}, {"site": "Si", "mean": 2.93, "tensor": [[2.73, 0.49, -0.04], [0.38, 2.68, 0.02], [-0.13, 0.06, 3.39]]}, {"site": "O1", "mean": -2.05, "tensor": [[-2.36, -0.09, -0.54], [-0.09, -1.4, -0.37], [-0.52, -0.39, -2.41]]}, {"site": "O2", "mean": -2.05, "tensor": [[-2.2, -0.12, 0.37], [-0.07, -1.42, 0.41], [0.4, 0.45, -2.52]]}, {"site": "O3", "mean": -1.87, "tensor": [[-2.02, -0.23, -0.02], [-0.17, -2.18, -0.04], [-0.01, -0.09, -1.42]]}, {"site": "O4", "mean": -1.96, "tensor": [[-1.84, 0.16, 0.29], [0.11, -2.1, 0.01], [0.31, 0, -1.95]]}, {"site": "F", "mean": -1.42, "tensor": [[-1.62, -0.06, 0], [0.06, -1.62, 0], [0, 0, -1.01]]}], "infrared_active_frequencies_cm-1": [96, 100, 117, 124, 126, 143, 144, 145, 156, 158, 168, 172, 185, 189, 197, 199, 215, 216, 225, 231, 242, 242, 255, 258, 271, 283, 360, 370, 406, 433, 485, 496, 510, 520, 539, 554, 844, 844, 880, 884, 902, 908, 934, 944], "permittivity_that_each_adds": [0.0, 0.1, 0.06, 0.04, 0.07, 0.03, 0.21, 0.99, 0.0, 0.28, 0.19, 0.38, 0.46, 0.19, 0.03, 1.27, 0.73, 0.02, 0.06, 0.05, 0.59, 0.36, 0.1, 0.03, 0.11, 0.04, 0.0, 0.0, 0.0, 0.0, 0.02, 0.17, 0.04, 0.1, 0.01, 0.0, 0.02, 0.0, 0.07, 0.13, 0.08, 0.12, 0.06, 0.0], "other_optical_frequencies_cm-1": [93, 112, 129, 137, 159, 164, 180, 196, 217, 228, 248, 251, 366, 401, 490, 513, 538, 843, 882, 902, 934], "highest_polar_longitudinal_frequency_cm-1": 988}, "ground_state": {"method": "r²SCAN", "program": "our DFT code", "energy_above_hull_meV_per_atom": 0, "magnetic_order_without_4f_moments": "none"}, "notes_on_the_results": {"notes": ["Of the 7.25 that the ions add to the mean permittivity, 1.27 comes from the vibration at 199 cm⁻¹ (kinetic energy 37% O, 31% Pr and 17% K), 0.99 from that at 145 cm⁻¹ (46% K and 45% O) and 0.73 from that at 215 cm⁻¹ (60% O and 20% K). The lowest vibration that adds 0.1 or more is at 144 cm⁻¹ (60% K, 20% Pr and 13% F), and adds 0.21. The polar vibrations' mean frequency, weighted by what each adds and taken over inverse squares, is 188 cm⁻¹.", "The lowest optical vibration's kinetic energy is 80% Pr and 13% O, and the highest one's 56% O and 43% Si."]}, "run_times": {"this_property": ["Our DFT code, r²SCAN DFPT Γ-point phonons, permittivity and Born charges with their ground state (30 atoms, 24 k-points): 18 min on 16 vCPUs (AMD EPYC)."]}}